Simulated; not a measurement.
{"formula": "RbTlMn2Br6", "space_group": "C2/c", "property": "Bader charges", "method": {"name": "r²SCAN+U+rVV10 (U = 1.7 eV on Mn), with Bader's analysis of the density", "program": "our DFT code", "known_error": "In our tests on over 100 crystals, our DFT code's and VASP's mean charges of an element differed by 0.01 e in the median, and by about 0.3 e at most, in perchlorates, where our DFT code's match a calculation with all the electrons."}, "notes": ["A Bader charge is not an oxidation state: in a salt it's usually smaller, and in an alloy it also counts how the atoms share the space.", "Our own script averages the atoms' charges, and gives any maximum of the density on a bond between two like atoms of a non-metal or metalloid to those atoms.", "The values leave out spin–orbit coupling.", "The remaining notes are on the crystal's structure and ground state.", "In our tests on five chlorides and bromides, the gap in r²SCAN with a U was up to 1.5 eV too narrow.", "With spin–orbit coupling a gap in r²SCAN+U+rVV10 is usually too narrow, so it needn't be nearer the real one than the gap without.", "r²SCAN+U+rVV10 can choose the wrong magnetic order, or give one to a crystal that really has none."], "caution": "The crystal's structure or ground state is in some doubt; see the notes after the results.", "structure": {"cell": {"a": 15.155, "b": 12.16, "c": 7.8, "beta": 108.52}, "sites": [["Rb", "4e", 0, 0.1913, 0.25], ["Tl", "4e", 0, 0.6391, 0.25], ["Mn", "8f", 0.2192, 0.0837, 0.7428], ["Br", "8f", 0.1094, 0.4249, 0.1632], ["Br", "8f", 0.1319, 0.0427, -0.0259], ["Br", "8f", 0.1743, 0.2739, 0.643]], "relaxed_in": "r²SCAN+U+rVV10 (U = 1.7 eV on Mn)", "starting_structure": "a calculated one from the Alexandria database"}, "values": {"mean_charges_e": {"Rb": 0.86, "Tl": 0.67, "Mn": 1.31, "Br": -0.69}, "mean_basin_volumes_Å3": {"Rb": 29.9, "Tl": 32.8, "Mn": 15.2, "Br": 41.1}}, "ground_state": {"method": "r²SCAN+U+rVV10", "program": "our DFT code", "energy_above_hull_meV_per_atom": 87, "magnetic_order": "antiferromagnetic"}, "notes_on_the_results": {"notes": ["The remaining notes are on the crystal's structure and ground state.", "The crystal's relaxation moved far from the starting structure."]}, "run_times": {"this_property": ["Our DFT code, r²SCAN+U+rVV10 single point with Bader charges (20 atoms, 60 k-points, spin-polarised): 1.8 min on 16 vCPUs (Intel Xeon)."]}}